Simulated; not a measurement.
{"formula": "KCeSiS4", "space_group": "P2_1/m", "property": "surface energy and band edges", "of": {"face": "(0 0 1)", "termination": "K, with S at 0.75 Å beneath it as cut"}, "method": {"name": "r²SCAN+rVV10 on a slab", "program": "dft", "known_error": "Magnets with a gap are untested, and on ten faces of other crystals ionisation energies were on average 0.8 eV too low in r²SCAN and 0.4 eV off in HSE06, and up to 1.7 and 1.1 too low."}, "notes": ["The slab was started in the crystal's magnetic order, and no other was tried at the face.", "Its f electrons can settle in other orbitals than the crystal's, which isn't checked directly. In our tests that moved a metal's surface energy by about 0.1 J/m², and made an oxide's far too high.", "The moments are sizes, for each element's outermost atoms, however deep those lie. Each is within a sphere whose radius is about 0.4 of its atom's shortest bond, so a change in that bond at the face changes the value by that alone.", "The cut breaks 14.1 K–S (3.23 to 3.35 Å) bonds per nm², for the two new faces together.", "The slab's atoms weren't shaken in DFT, so any distortion that orders the orbitals at the face may have been missed. In our tests with a U on six faces whose ions have a choice of orbitals, shaking lowered two surface energies, by 12 and 23%.", "The slab is bare and stoichiometric. A learned potential (PET-OMat) chose its cut and starting positions, from which r²SCAN+rVV10 relaxed it, with its middle held. A reconstruction may have been missed.", "The remaining notes are on the crystal's structure and ground state.", "r²SCAN leaves the 4f electron of trivalent Ce at the Fermi level, which can make an insulator a metal. A partly filled 4f shell has several states in r²SCAN, and a calculation can end in one that is up to 0.1 eV per atom above the lowest.", "r²SCAN+rVV10 can choose the wrong magnetic order, or give one to a crystal that really has none."], "caution": "Some of these results are doubtful; see the notes after them.", "structure": {"cell": {"a": 6.53, "b": 6.539, "c": 8.581, "beta": 107.59}, "sites": [["K", "2e", 0.2251, 0.25, 0.4336], ["Ce", "2e", 0.2651, 0.25, 0.9468], ["Si", "2e", 0.7112, 0.25, 0.8116], ["S", "2e", 0.8952, 0.25, 0.064], ["S", "2e", 0.9071, 0.25, 0.6575], ["S", "4f", 0.501, 0.0029, 0.2288]], "relaxed_in": "r²SCAN+rVV10", "starting_structure": "a measured one from the Crystallography Open Database", "slab": {"atoms": 42, "thickness_A": 24.5, "surface_cell": {"a": 6.53, "b": 6.54, "gamma": 90.0}}}, "values": {"surface_energy_J_per_m2": 0.26, "ionisation_energy_eV": 3.05, "electron_affinity_eV": 2.21, "gap_at_face_eV": 0.84, "tensile_surface_stress_averaged_over_directions_N_per_m": 0.1, "outer_atoms_move_out_from_slab_middle_A": {"K": -0.21}, "moment_within_spheres_of_topmost_atoms_μB": {"Ce": 0.99}, "their_moment_within_spheres_in_the_crystal_μB": {"Ce": 0.99}}, "ground_state": {"method": "r²SCAN+rVV10", "program": "dft", "energy_above_hull_meV_per_atom": 0, "magnetic_order": "ferromagnetic", "kind_of_order_is_decided_in_this_method": false}, "notes_on_the_results": {"notes": ["Those differ slightly, which adds to the error of any difference between the runs, and can by itself fail a check.", "A calculation of the band edges in HSE06 failed.", "The remaining notes are on the crystal's structure and ground state.", "The magnetic order is undecided, since the lowest states are too close to rank with confidence.", "Beside the open 4f shell of trivalent Ce, the gap in r²SCAN+rVV10 usually opens at the 4f levels, and one of this size was typically a third of HSE06's in our tests."]}, "run_times": {"this_property": ["The learned potential PET-OMat, first guess at the structure, which DFT may not use (14 atoms): 12 s on 4 vCPUs (AMD EPYC).", "The learned potential PET-OMat, screening and relaxations of candidate slabs, 3 runs (at most 96 atoms): from 83 s (1 face) to 4.9 min (13 faces) on 16 vCPUs (AMD EPYC), summing to 7.8 min.", "r²SCAN+rVV10 relaxation in a fixed cell, 2 runs (16 k-points, spin-polarised, cell with vacuum, 4 steps): 8.6 min (28 atoms) and 18 min (42 atoms) on 16 vCPUs (Intel Xeon).", "r²SCAN+rVV10 single point, 5 runs (spin-polarised): from 93 s (14 atoms, 5×5×5 k-mesh) to 67 min (42 atoms, 25 k-points, cell with vacuum) on 16 vCPUs, summing to 93 min.", "r²SCAN+rVV10 single point with band energies, 2 runs (spin-polarised): 45 s (14 atoms, 60 k-points, bands at 1 k-point) and 59 min (42 atoms, 25 k-points, bands at 16 k-points, cell with vacuum) on 16 vCPUs (Intel Xeon).", "r²SCAN+rVV10 single point with band energies (14 atoms, 24 k-points, bands at 1 k-point, spin-polarised): 81 s on 4 vCPUs (Intel Xeon).", "HSE06 single point with band energies (14 atoms, 24 k-points, bands at 4 k-points, spin-polarised): 6.6 min on 16 vCPUs (Intel Xeon).", "HSE06 single point, with its SCF unconverged, 6 runs (spin-polarised, cell with vacuum): from 1.7 min (28 atoms, 6 k-points) to 9.6 min (28 atoms, 9 k-points) on 16 vCPUs, summing to 31 min.", "r²SCAN+rVV10 relaxation in a fixed cell, 4 runs (12 k-points, spin-polarised, cell with vacuum): from 1.8 min (28 atoms, 5 steps) to 5.7 min (42 atoms, 6 steps) on 16 vCPUs (Intel Xeon), summing to 16 min.", "r²SCAN+rVV10 single point, 7 runs (spin-polarised): from 21 s (28 atoms, 6 k-points, cell with vacuum) to 3.9 min (56 atoms, 15 k-points, cell with vacuum) on 16 vCPUs, summing to 10 min.", "r²SCAN+rVV10 single point with band energies, 2 runs (spin-polarised, cell with vacuum): 99 s (56 atoms, 15 k-points, bands at 17 k-points) and 3.0 min (42 atoms, 20 k-points, bands at 20 k-points) on 16 vCPUs.", "Together these used 68 vCPU-hours.", "These runs were for 3 cuts of its faces together."]}}